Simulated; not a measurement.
{"formula": "TiCr2", "space_group": "P6_3/mmc", "property": "electric field gradients and quadrupole couplings", "method": {"name": "r²SCAN", "program": "dft", "known_error": "In our tests on 74 crystals, 83 quadrupole couplings of various elements lay typically 10% from the measured ones, and within 25% four times in five, though small ones can be far off."}, "notes": ["The gradients are for atoms at rest. Vzz is the tensor's principal value of largest size. A coupling is the size of eQVzz/h, for the isotope's tabulated quadrupole moment Q (Stone, IAEA, INDC(NDS)-0833, 2021). A site's number counts its element's sites in the structure's order.", "The remaining notes are on the crystal's structure and ground state.", "A real form can lie above another if it is made at high pressure or temperature. DFT can also misrank two forms, as r²SCAN puts rutile above anatase, and hcp Co above bcc.", "r²SCAN puts the magnetic metals Cr, Fe and Co too low in energy beside many of their compounds, so one that has been made can seem unstable, most of all where that element is among its competing phases."], "caution": "Some of these results are doubtful; see the notes after them.", "values": {"sites": {"Ti1": {"Vzz_1e21_V_per_m2": 0.48, "asymmetry": 0.0, "Vzz_axis": "along c (towards a neighbouring Ti)", "isotope": "49Ti", "quadrupole_coupling_size_MHz": 2.86, "highest_NQR_line_MHz": 0.612}, "Ti2": {"Vzz_1e21_V_per_m2": 0.19, "asymmetry": 0.0, "Vzz_axis": "along c (towards a neighbouring Ti)", "isotope": "49Ti", "quadrupole_coupling_size_MHz": 1.12, "highest_NQR_line_MHz": 0.241}, "Cr1": {"Vzz_1e21_V_per_m2": -0.88, "asymmetry": 0.0, "isotope": "53Cr", "quadrupole_coupling_size_MHz": 3.21, "highest_NQR_line_MHz": 1.6}, "Cr2": {"Vzz_1e21_V_per_m2": -1.1, "asymmetry": 0.4, "isotope": "53Cr", "quadrupole_coupling_size_MHz": 3.99, "highest_NQR_line_MHz": 2.05}, "Cr3": {"Vzz_1e21_V_per_m2": null}}}, "structure": {"cell": {"a": 4.836, "c": 15.685}, "sites": [["Ti", "4e", 0, 0, 0.0947], ["Ti", "4f", "1/3", "2/3", 0.1564], ["Cr", "4f", "1/3", "2/3", 0.6235], ["Cr", "6g", 0.5, 0, 0], ["Cr", "6h", 0.8365, 0.673, 0.25]], "relaxed_in": "r²SCAN", "starting_structure": "a measured one from the Crystallography Open Database"}, "ground_state": {"method": "r²SCAN", "program": "dft", "energy_above_hull_meV_per_atom": 91, "magnetic_order": "none"}, "notes_on_the_results": {"notes": ["In 10²¹ V/m², Vzz comes out as −0.26 (asymmetry 0.60) at Cr3. That isn't given as a value, since it changes much with the k-points.", "At Cr1 and Cr2, a coarser mesh of k-points may change the gradient by up to a quarter, or by 0.04 × 10²¹ V/m² where it is small.", "The remaining notes are on the crystal's structure and ground state.", "Its volume ends 6% smaller than in the measured structure from which it began, which is beyond the usual error.", "Another structure of this formula, one from the Materials Project in space group Fd-3m, lies 9 meV per atom below the crystal."]}, "run_times": {"this_property": ["r²SCAN single point with electric field gradients, 2 runs (24 atoms): 14 s (400 k-points) and 19 s (676 k-points) on 16 vCPUs (AMD EPYC)."]}}